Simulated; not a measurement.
{"material": "amorphous SiO₂/largely crystalline HfO₂ with an oxide layer of 50% Dy and 50% Sn", "family": "dipole layers between amorphous silica and largely crystalline hafnia", "design": {"dopant": "Sn", "codopant": "Dy", "share": 50}, "added_cations_1e14_per_cm2": {"Dy": 3.63, "Sn": 3.63}, "method": "Learned potentials made this structure. NEP89 quenched the two films, and PET-MAD relaxed them, and then, with every mass set to 25 u, melted the middle of the stack at 5000 K, held it at 3200 K for 4.5 ps, cooled it to 1400 K in 9 ps and then to 100 K, and relaxed it. r²SCAN in our DFT code at 500 eV (PAW, Γ point, dipole correction) then relaxed it for up to 12 steps, towards 0.12 eV/Å. Atoms tagged 0 stayed where the potentials put them, and those tagged 2 moved as one body. The undoped stacks' and crystalline oxides' values were calculated beforehand in our DFT code, with the same PAW files. A threshold shift is the vacuum step of a blank, which is the same stack with a layer of HfO₂, less this stack's. The learned potential is poor for open 4f shells, so it melted Y in place of Dy, and only the DFT relaxation tells the two apart. There Dy is trivalent, with its 4f electrons held in the core, so their levels are left out of the gap.", "check_against_measurements": "This method missed its check: for six elements, differences between mean shifts were 0.32 V off, where 0.25 was allowed and predicting no change gives 0.44. That supports a large change's direction, and not its size. The other quantities are unchecked. Measured with Dy alone, in other stacks: about −0.25 V from a 1 nm cap, of which an unknown share reached the interface (Van Elshocht et al., Journal of Vacuum Science and Technology B 27, 209, 2009). No measured shift was compared for Sn.", "limits": "There is no silicon channel, gate metal or fixed charge, and the layer was put at the interface by hand. The potentials have no explicit long-range electrostatics. PET-MAD's energies favour large dipoles more than r²SCAN's do, so it probably exaggerates differences between layers. The slab's free faces can set its gap. The melt's height is fixed by an assumed volume for each oxide, which the added thickness mostly repeats.", "note": "This is one small glass. Its step scatters from glass to glass by 0.6 to 1.2 V, depending on the layer, so only the mean of many is a prediction. A state's shares are as our DFT code divides it among the atoms, and another division would give other shares.", "caution": "Some of these results are doubtful; see the notes after them.", "zero_of_the_shifts": "The blank only adds HfO₂ to HfO₂, which should shift nothing, yet its vacuum step lies 0.26 ± 0.05 V from that of the stack with no layer, for an unknown cause. So the zero of these shifts is unsure by about that much, and those from the blank were mostly more negative than the measured ones. This layer's mean shift is negative from the blank and positive from the stack with no layer, so the calculation doesn't show which way it moves a threshold.", "threshold_shift_of_all_cells_V": {"mean": -0.231, "standard_error": 0.069, "cells": 121, "mean_from_the_stack_with_no_layer": 0.03}, "r2SCAN": {"vacuum_step_hafnia_less_silica_eV": -1.121, "slab_gap_eV": 1.699, "highest_filled_state_shares": {"O": 0.95, "Si": 0.0, "Hf": 0.04, "Sn": 0.0, "Dy": 0.0}, "lowest_empty_state_shares": {"O": 0.57, "Si": 0.02, "Hf": 0.01, "Sn": 0.38, "Dy": 0.02}, "threshold_shift_V": 0.031, "largest_force_left_eV_per_angstrom": 1.045, "dopants": {"Dy": {"effective_coordination_number": 4.85, "oxygen_bond_angstrom": 2.239, "share_of_its_oxygens_on_Si": 0.44, "share_of_its_oxygens_on_Hf": 0.44}, "Sn": {"effective_coordination_number": 4.84, "oxygen_bond_angstrom": 2.025, "share_of_its_oxygens_on_Si": 0.32, "share_of_its_oxygens_on_Hf": 0.53}}, "Si_O_Si_bridges": 42, "oxygens_on_one_Si": 12, "O_O_bonds": 0}, "structure_from_the_learned_potentials": {"cell_angstrom": [10.5, 10.5, 29.0], "elements": "O O O Si O O Si Si O O O O O O Si O O Si Si O O O Si O O Si Si Si Si O O O Si Si O O O O O O O O O Si O Si O O O O O O Si Si Si O Si O Si O Si O O Si O Si Si O O O O O O O Hf Hf O O O Hf O O O Hf O Hf Hf O O O O Hf O Hf O O Hf O Hf O Hf O O Hf O Hf O O O O O O Hf O O O O Hf Hf Hf O O O O O Hf O Hf O O O Hf Hf Hf O O Hf O Hf O O O O O O O O Sn O Dy O Dy O Sn O O O O O Sn Dy O O Sn O Dy", "tags": "0101010001001100011110011111000000101000011100110011001110000000111100112121111221111222211111112111122221221222211122112221111212112112212211211111111111111111111111", "positions_angstrom": [[1.491, 1.993, 8.661], [2.397, 3.912, 10.35], [9.067, 2.102, 5.155], [5.474, 8.271, 11.506], [9.126, 8.83, 7.313], [3.25, 5.95, 12.112], [10.117, 4.784, 8.037], [3.852, 3.66, 6.324], [1.049, 8.034, 7.379], [5.143, 8.673, 9.945], [8.272, 7.332, 5.312], [5.706, 0.946, 7.882], [6.951, 2.263, 9.466], [0.203, 10.159, 8.855], [5.2, 6.271, 6.938], [8.322, 10.027, 5.117], [3.523, 3.583, 7.884], [0.69, 0.961, 9.741], [5.62, 2.514, 10.451], [9.7, 9.316, 13.612], [9.168, 6.509, 11.697], [2.605, 4.09, 5.412], [10.39, 8.672, 8.315], [1.545, 0.427, 10.977], [0.09, 1.41, 17.508], [7.02, 0.215, 11.363], [9.309, 1.814, 16.525], [9.295, 2.127, 11.839], [1.323, 4.971, 5.786], [8.034, 4.657, 5.509], [4.728, 7.453, 5.933], [4.507, 6.543, 8.386], [7.152, 0.854, 8.633], [3.943, 8.838, 6.228], [2.768, 7.685, 10.134], [4.949, 4.838, 6.234], [9.879, 4.934, 9.599], [9.481, 3.463, 7.333], [6.614, 1.457, 5.436], [8.233, 0.871, 7.414], [0.058, 4.29, 5.047], [7.391, 10.27, 9.81], [5.792, 1.242, 11.502], [3.978, 7.945, 9.077], [1.112, 4.947, 7.414], [1.286, 8.006, 5.767], [9.909, 1.831, 10.326], [4.145, 2.123, 9.82], [4.82, 10.1, 5.802], [6.773, 6.34, 7.2], [8.555, 3.5, 12.14], [10.2, 7.625, 9.552], [9.26, 3.594, 5.716], [5.319, 1.043, 6.292], [2.855, 2.864, 9.183], [6.109, 6.852, 11.569], [2.775, 7.497, 11.788], [9.29, 6.03, 7.397], [9.034, 8.709, 5.688], [0.013, 8.662, 5.039], [8.076, 6.075, 6.316], [2.578, 8.879, 5.378], [1.52, 6.485, 5.289], [8.101, 0.973, 5.791], [0.391, 8.887, 17.831], [2.164, 4.797, 11.682], [10.179, 6.283, 10.463], [1.032, 5.876, 11.211], [3.565, 8.89, 7.808], [4.25, 2.17, 5.896], [4.039, 8.422, 12.312], [8.301, 0.813, 12.118], [6.981, 5.372, 23.255], [8.023, 8.549, 16.639], [4.269, 5.609, 23.355], [4.61, 1.552, 19.079], [2.434, 4.345, 20.107], [1.055, 10.31, 19.858], [10.469, 3.691, 19.069], [4.385, 1.707, 23.394], [8.293, 0.258, 23.397], [8.278, 5.289, 17.877], [8.658, 7.462, 19.031], [9.867, 8.942, 19.606], [3.667, 10.161, 18.546], [7.05, 7.3, 22.569], [1.487, 3.565, 21.786], [5.347, 7.322, 23.788], [0.066, 3.49, 23.374], [5.998, 5.797, 18.937], [8.395, 0.574, 16.004], [1.702, 0.063, 17.871], [8.05, 7.039, 13.985], [4.374, 8.421, 16.659], [8.397, 1.292, 21.098], [5.677, 4.498, 14.007], [9.643, 9.08, 23.19], [3.488, 9.819, 21.273], [4.024, 5.636, 19.571], [7.889, 3.598, 20.133], [1.773, 3.868, 17.951], [8.109, 8.058, 23.961], [8.396, 6.182, 21.424], [9.259, 5.109, 22.949], [5.776, 1.956, 21.961], [6.784, 3.926, 18.319], [2.799, 2.116, 22.313], [4.979, 5.396, 21.54], [6.053, 8.678, 18.375], [2.415, 5.022, 22.792], [3.064, 10.499, 23.554], [8.568, 9.013, 21.48], [6.471, 3.878, 21.807], [9.751, 2.88, 15.418], [2.645, 1.992, 18.368], [0.402, 7.252, 20.227], [10.342, 6.769, 23.435], [4.258, 8.936, 23.024], [7.109, 10.274, 17.474], [1.327, 7.399, 16.654], [4.716, 3.657, 23.869], [5.577, 0.017, 23.515], [8.104, 3.296, 22.853], [0.791, 5.868, 17.936], [5.925, 3.864, 16.535], [9.763, 5.702, 19.432], [5.249, 3.413, 19.715], [9.47, 1.801, 22.731], [3.124, 6.997, 15.777], [0.291, 0.352, 23.342], [5.746, 0.225, 20.081], [9.305, 2.056, 19.451], [6.913, 0.116, 21.889], [4.503, 8.808, 19.811], [3.798, 7.465, 18.386], [2.962, 7.35, 23.25], [1.772, 0.22, 21.821], [2.438, 9.275, 16.482], [1.378, 6.827, 22.043], [5.883, 8.771, 21.621], [0.357, 1.918, 21.167], [0.091, 5.059, 21.376], [0.92, 8.796, 22.157], [8.667, 0.028, 18.882], [1.439, 8.07, 12.555], [10.492, 1.842, 12.912], [5.675, 6.845, 16.274], [6.516, 2.845, 14.784], [2.001, 3.83, 15.923], [7.641, 9.072, 14.537], [1.805, 3.993, 13.014], [4.277, 5.15, 15.665], [3.407, 7.236, 20.745], [9.95, 7.363, 13.391], [5.911, 1.479, 17.698], [6.546, 9.368, 12.185], [0.311, 6.954, 15.109], [3.519, 4.822, 17.788], [5.762, 9.73, 15.901], [7.183, 7.02, 17.654], [1.092, 10.364, 13.011], [5.739, 3.936, 11.1], [8.339, 2.525, 17.691], [1.041, 2.814, 14.438], [1.8, 1.032, 14.704], [7.053, 5.158, 12.339]]}, "structure_after_r2SCAN": {"cell_angstrom": [10.5, 10.5, 29.0], "elements": "O O O Si O O Si Si O O O O O O Si O O Si Si O O O Si O O Si Si Si Si O O O Si Si O O O O O O O O O Si O Si O O O O O O Si Si Si O Si O Si O Si O O Si O Si Si O O O O O O O Hf Hf O O O Hf O O O Hf O Hf Hf O O O O Hf O Hf O O Hf O Hf O Hf O O Hf O Hf O O O O O O Hf O O O O Hf Hf Hf O O O O O Hf O Hf O O O Hf Hf Hf O O Hf O Hf O O O O O O O O Sn O Dy O Dy O Sn O O O O O Sn Dy O O Sn O Dy", "tags": "0101010001001100011110011111000000101000011100110011001110000000111100112121111221111222211111112111122221221222211122112221111212112112212211211111111111111111111111", "positions_angstrom": [[1.491, 1.993, 8.661], [2.473, 3.854, 10.297], [9.067, 2.102, 5.155], [5.354, 8.409, 11.516], [9.126, 8.83, 7.313], [3.311, 5.835, 12.12], [10.117, 4.784, 8.037], [3.852, 3.66, 6.324], [1.049, 8.034, 7.379], [5.101, 8.724, 9.938], [8.272, 7.332, 5.312], [5.706, 0.946, 7.882], [7.008, 2.297, 9.401], [0.211, 10.15, 8.888], [5.2, 6.271, 6.938], [8.322, 10.027, 5.117], [3.523, 3.583, 7.884], [0.78, 0.91, 9.772], [5.669, 2.623, 10.33], [10.025, 9.273, 13.543], [9.31, 6.402, 11.658], [2.605, 4.09, 5.412], [10.39, 8.672, 8.315], [1.679, 0.364, 10.976], [0.375, 1.181, 16.912], [6.989, 0.305, 11.385], [9.5, 1.631, 16.175], [9.474, 1.823, 12.001], [1.323, 4.971, 5.786], [8.034, 4.657, 5.509], [4.728, 7.453, 5.933], [4.507, 6.543, 8.386], [7.152, 0.854, 8.633], [3.943, 8.838, 6.228], [2.791, 7.598, 10.1], [4.949, 4.838, 6.234], [9.879, 4.896, 9.607], [9.481, 3.463, 7.333], [6.614, 1.457, 5.436], [8.233, 0.871, 7.414], [0.058, 4.29, 5.047], [7.357, 10.32, 9.863], [5.952, 1.531, 11.569], [3.977, 7.938, 9.05], [1.112, 4.947, 7.414], [1.286, 8.006, 5.767], [9.985, 1.736, 10.462], [4.207, 2.085, 9.792], [4.82, 10.1, 5.802], [6.773, 6.34, 7.2], [8.692, 3.198, 12.51], [10.218, 7.619, 9.545], [9.26, 3.594, 5.716], [5.319, 1.043, 6.292], [2.895, 2.81, 9.144], [6.033, 7.022, 11.704], [2.777, 7.351, 11.728], [9.29, 6.03, 7.397], [9.034, 8.709, 5.688], [0.013, 8.662, 5.039], [8.076, 6.075, 6.316], [2.578, 8.879, 5.378], [1.52, 6.485, 5.289], [8.101, 0.973, 5.791], [0.918, 8.693, 17.293], [2.214, 4.723, 11.601], [10.284, 6.26, 10.397], [1.181, 5.864, 11.056], [3.565, 8.89, 7.808], [4.25, 2.17, 5.896], [3.901, 8.457, 12.282], [8.341, 0.635, 12.233], [7.447, 5.214, 22.733], [8.343, 8.596, 16.282], [4.735, 5.451, 22.833], [4.944, 1.41, 18.595], [2.941, 4.188, 19.594], [1.397, 10.278, 19.252], [10.94, 3.458, 18.577], [4.851, 1.549, 22.872], [8.759, 0.1, 22.875], [8.746, 5.1, 17.364], [9.144, 7.285, 18.484], [10.37, 8.765, 19.079], [4.056, 9.939, 17.919], [7.516, 7.142, 22.046], [1.953, 3.407, 21.264], [5.813, 7.164, 23.266], [0.532, 3.332, 22.852], [6.476, 5.625, 18.441], [8.405, 0.673, 15.48], [2.135, -0.092, 17.09], [8.22, 7.05, 13.859], [4.747, 8.179, 16.179], [8.847, 1.158, 20.57], [6.445, 4.424, 13.604], [10.109, 8.922, 22.668], [4.004, 9.8, 20.698], [4.525, 5.47, 19.088], [8.413, 3.554, 19.66], [2.256, 3.744, 17.603], [8.575, 7.9, 23.439], [8.862, 6.024, 20.902], [9.725, 4.951, 22.427], [6.242, 1.798, 21.439], [7.266, 3.736, 17.956], [3.265, 1.958, 21.791], [5.445, 5.238, 21.018], [6.406, 8.38, 17.913], [2.881, 4.864, 22.27], [3.53, 10.34, 23.032], [9.034, 8.855, 20.958], [6.937, 3.72, 21.285], [9.765, 2.92, 15.146], [3.009, 1.791, 17.866], [0.83, 7.077, 19.731], [10.808, 6.611, 22.912], [4.724, 8.778, 22.502], [7.295, 10.157, 17.321], [1.8, 7.103, 16.243], [5.182, 3.499, 23.347], [6.043, -0.141, 22.993], [8.57, 3.138, 22.331], [1.317, 5.651, 17.572], [6.777, 3.697, 15.965], [10.129, 5.501, 19.02], [5.722, 3.222, 19.29], [9.936, 1.643, 22.209], [3.552, 6.669, 15.284], [0.757, 0.194, 22.82], [6.337, 0.02, 19.315], [9.936, 1.745, 19.005], [7.379, -0.042, 21.367], [4.881, 8.639, 19.282], [4.11, 7.23, 17.89], [3.428, 7.192, 22.728], [2.238, 0.062, 21.299], [2.864, 9.003, 15.789], [1.844, 6.669, 21.521], [6.349, 8.613, 21.099], [0.841, 1.76, 20.685], [0.57, 4.887, 20.862], [1.386, 8.638, 21.635], [9.091, -0.195, 18.373], [1.456, 7.911, 12.489], [10.685, 1.499, 13.007], [6.102, 6.626, 15.816], [7.879, 3.37, 14.371], [2.342, 3.744, 15.568], [7.862, 9.196, 14.264], [1.672, 3.833, 12.803], [4.794, 4.923, 15.231], [3.878, 7.108, 20.271], [10.122, 7.3, 13.363], [6.143, 1.467, 17.162], [6.366, 9.532, 12.199], [0.575, 6.537, 14.871], [4.155, 4.501, 17.308], [6.031, 9.616, 15.569], [7.674, 6.858, 17.134], [1.501, 10.139, 13.043], [5.778, 4.139, 10.741], [8.676, 2.247, 17.45], [1.264, 2.67, 14.324], [1.969, 0.892, 14.893], [7.23, 5.337, 11.816]]}, "notes_on_the_results": {"known_limit": "Where our DFT code holds a lanthanide's 4f shell in the core, it uses pslibrary's PAW files with an added f projector. That projector was set by agreement with VASP, so a repeat in VASP isn't wholly independent. "}, "run_times": ["melt and quench of 2 cells with the learned potential PET-MAD, 64 runs (166 atoms): 2,540 to 7,335 s each on 4 vCPUs (AMD EPYC, Intel Xeon).", "r²SCAN relaxation in our DFT code, 127 runs (166 atoms): 110 to 2,167 s each on 16 vCPUs (AMD EPYC, Intel Xeon).", "HSE06 single point in our DFT code, 3 runs (166 atoms): 571 to 743 s each on 16 vCPUs (AMD EPYC)."]}